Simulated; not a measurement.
{"formula": "TlTaOBr2Cl2", "space_group": "C2", "property": "pair of antisites", "of": {"defect": "Ta and Tl on each other's sites", "charge": 0}, "method": {"name": "r²SCAN+rVV10 supercell, relaxed in a fixed cell", "program": "dft", "known_error": "It wasn't checked against measurement; in our tests larger cells changed it by up to 0.52 eV, and may change it by more where the two atoms aren't neighbours or leave their sites."}, "notes": ["Only the neutral defect was calculated, though in a crystal with a gap a charged one may cost less.", "The values leave out spin–orbit coupling.", "The remaining notes are on the crystal's structure and ground state.", "The gap of a halide in r²SCAN+rVV10 is typically 25 to 35% too narrow, by our tests."], "caution": "Some of these results are doubtful; see the notes after them.", "values": {"energy_to_exchange_two_nearby_atoms_eV": null}, "structure": {"cell": {"a": 12.579, "b": 3.881, "c": 7.606, "beta": 107.85}, "sites": [["Tl", "2a", 0, 0, 0], ["Ta", "2b", 0, 0.4719, 0.5], ["O", "2b", 0, 0.9982, 0.5], ["Br", "4c", 0.1542, 0.5055, 0.8091], ["Cl", "4c", 0.136, 0.5064, 0.3412]], "relaxed_in": "r²SCAN+rVV10", "starting_structure": "a calculated one from the Open Quantum Materials Database"}, "ground_state": {"method": "r²SCAN+rVV10", "program": "dft", "energy_above_hull_meV_per_atom": 0, "magnetic_order": "none"}, "notes_on_the_results": {"notes": ["Its energy isn't settled. Of the 28 atoms over 5.4 Å away, it moves 1 by more than the 0.5 Å that is allowed. The largest such move is Tl's 1.07 Å, so the supercell may be too small for it, or the crystal unstable. In a supercell of 63 atoms that repeats every 11.6 Å, the calculation gave 4.58 eV for the exchange of Ta–Tl (4.22 Å). A lone swap's energy in this crystal may be very different, so nothing here counts as a value. A learned potential (PET-OMat) gave DFT its first guess."]}, "run_times": {"this_property": ["The learned potential PET-OMat, relaxations of a supercell with an antisite pair (63 atoms, 2 defect positions): 1.7 min on 16 vCPUs (AMD EPYC).", "r²SCAN+rVV10 relaxation in a fixed cell, 2 runs (63 atoms, 6 k-points): 29 s (9 steps) and 68 s (8 steps) on 16 vCPUs.", "r²SCAN+rVV10 single point, 3 runs (63 atoms): from 23 s (15 k-points) to 60 s (6 k-points, spin-polarised) on 16 vCPUs, summing to 2.2 min.", "r²SCAN+rVV10 single point, 2 runs (7 atoms): 14 s (54 k-points) and 26 s (135 k-points) on 4 vCPUs (Intel Xeon).", "Together these used 91 vCPU-minutes.", "Its runs, timed or not, include those on the perfect crystal."]}}